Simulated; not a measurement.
{"material": "amorphous Si₀.₆Ca₀.₄O₁.₆ on Si₃Ge", "family": "amorphous insulators on silicon, germanium and other cubic channels", "design": {"channel": "Si3Ge", "host": "Si", "guest": "Ca", "share": 0.4, "nitrogen": 0}, "what": "one cell of amorphous Si₀.₆Ca₀.₄O₁.₆", "formula": "Ca18O72Si27", "method": "Quenched from the melt with the learned potential PET-MAD, which also gave the vibrations, and relaxed with its cell in r²SCAN (our DFT code). The gap with vibrations is from one snapshot, so its difference from the gap at rest is noisy. A gap is at Γ. It passes over one filled level for every 20 anions, and up to as many empty ones that are spread over fewer than ten atoms. The optical permittivity is from r²SCAN in VASP.", "check_against_measurements": {"summary": "This method failed its check, against internal photoemission from one group on 12 channels and photoemission from seven groups on silicon. Between channels, a change in the insulator's conduction edge over the channel's valence edge was 0.68 eV off (root mean square), where 0.5 was allowed and predicting no change gives 0.70. A change of insulator was 0.69 eV off for electrons, against 0.64, and 0.87 for holes, against 0.92. Without silica, both were about twice as far off as predicting no change. Against internal photoemission, the conduction edges of insulators other than silica lay 0.5 eV too low on silicon, on average, and 0.5 eV too high on germanium. Barriers for holes were 0.7 eV too high on average, and Al₂O₃'s and HfO₂'s on silicon 0.9 to 2.3 eV too high. Nine of the alloy channels weren't compared, SiGe among them. The channel's gap, which the barrier for electrons subtracts, is unchecked, as are the density, the permittivity and the bonds.", "properties": {}}, "caveats": ["By our own rule, a cell is partly crystallised if its cations' strongest Bragg peak is over half a perfect crystal's. Glassy ones have 0.15 to 0.4 of it, and some lie between.", "The hybrid's gaps of these glasses can miss those of real films by about 2 eV either way. Silica's is 9.9 eV against a measured 8.9 (Afanas'ev and Stesmans, 2000)."], "quench_ps": 14.1, "partly_crystallised": false, "density_g_cm3": 2.554, "optical_permittivity_zz": 2.453, "gap_ev": {"r2scan": 4.649, "hse06": 5.729, "dielectric_dependent_pbe0": 8.016, "dielectric_dependent_pbe0_with_vibrations": 7.69}, "cations": {"Ca": {"anions_around": 5.556, "median_bond_angstrom": 2.372}, "Si": {"anions_around": 4.0, "median_bond_angstrom": 1.628}}, "largest_force_left_ev_angstrom": 0.054, "structure_from_learned_potential": {"lattice_angstrom": [[12.021, 0.0, 0.0], [0.0, 12.021, 0.0], [0.0, 0.0, 12.021]], "sites_fractional": [["O", 0.6077, 0.2616, 0.0984], ["O", 0.519, 0.9443, 0.2694], ["O", 0.9378, 0.0906, 0.0569], ["O", 0.8067, 0.6607, 0.1044], ["O", 0.5459, 0.3928, 0.3602], ["O", 0.6112, 0.1957, 0.6305], ["O", 0.9385, 0.4319, 0.6489], ["Si", 0.3222, 0.3459, 0.5382], ["O", 0.2727, 0.8298, 0.5441], ["O", 0.9959, 0.0311, 0.6548], ["O", 0.7623, 0.5431, 0.8309], ["O", 0.761, 0.8695, 0.3543], ["O", 0.0941, 0.9534, 0.8579], ["O", 0.1163, 0.6777, 0.796], ["Si", 0.5413, 0.6804, 0.5834], ["O", 0.3781, 0.4642, 0.5011], ["Si", 0.7124, 0.6664, 0.7913], ["Si", 0.3323, 0.0645, 0.7183], ["O", 0.9272, 0.2243, 0.6979], ["Si", 0.829, 0.3996, 0.0983], ["O", 0.8473, 0.2878, 0.1681], ["Si", 0.1665, 0.347, 0.3327], ["Si", 0.3916, 0.9729, 0.2591], ["Ca", 0.6483, 0.8406, 0.1568], ["Si", 0.887, 0.9124, 0.3523], ["O", 0.4325, 0.2699, 0.9654], ["Ca", 0.3434, 0.2755, 0.1256], ["O", 0.7189, 0.4657, 0.148], ["O", 0.6231, 0.6939, 0.8875], ["Ca", 0.9309, 0.8721, 0.8801], ["Ca", 0.0736, 0.3154, 0.572], ["Ca", 0.3525, 0.7377, 0.0587], ["O", 0.3518, 0.0895, 0.1914], ["O", 0.6775, 0.1437, 0.4221], ["Si", 0.0238, 0.9622, 0.544], ["Si", 0.294, 0.5573, 0.2372], ["Ca", 0.0177, 0.1726, 0.1982], ["O", 0.2436, 0.3029, 0.436], ["O", 0.323, 0.5015, 0.1156], ["O", 0.9747, 0.666, 0.959], ["Si", 0.5267, 0.7959, 0.8975], ["O", 0.0305, 0.831, 0.5735], ["Ca", 0.9998, 0.5387, 0.3254], ["O", 0.3264, 0.038, 0.5883], ["O", 0.2286, 0.1281, 0.7855], ["Ca", 0.2866, 0.7659, 0.7392], ["O", 0.7897, 0.2958, 0.5483], ["O", 0.0194, 0.6558, 0.1806], ["O", 0.8943, 0.6694, 0.5245], ["Si", 0.1115, 0.6696, 0.9306], ["Si", 0.2524, 0.4701, 0.995], ["Ca", 0.641, 0.0485, 0.783], ["Ca", 0.9498, 0.6172, 0.7065], ["O", 0.9748, 0.8064, 0.3624], ["O", 0.2208, 0.3419, 0.9996], ["O", 0.8185, 0.7421, 0.7717], ["O", 0.4172, 0.6655, 0.6311], ["Si", 0.7147, 0.1824, 0.542], ["O", 0.2583, 0.6836, 0.2298], ["O", 0.5855, 0.792, 0.525], ["Ca", 0.771, 0.1606, 0.0193], ["Si", 0.2675, 0.9534, 0.4989], ["O", 0.2594, 0.044, 0.9905], ["O", 0.4763, 0.3603, 0.7273], ["O", 0.6324, 0.638, 0.6807], ["O", 0.1333, 0.0188, 0.1751], ["Si", 0.9366, 0.6233, 0.0839], ["Ca", 0.4801, 0.5425, 0.8044], ["O", 0.8182, 0.5664, 0.3108], ["O", 0.1466, 0.5511, 0.9868], ["O", 0.1782, 0.7657, 0.9953], ["O", 0.5176, 0.8241, 0.0286], ["O", 0.0436, 0.3565, 0.3858], ["Si", 0.2064, 0.0141, 0.8685], ["O", 0.4039, 0.5613, 0.3197], ["Ca", 0.6136, 0.9549, 0.4293], ["O", 0.933, 0.4849, 0.0961], ["Si", 0.5641, 0.2771, 0.9712], ["O", 0.5598, 0.8925, 0.8135], ["O", 0.557, 0.5844, 0.481], ["Si", 0.8857, 0.0928, 0.7033], ["O", 0.3123, 0.9522, 0.7947], ["O", 0.4412, 0.141, 0.7375], ["O", 0.332, 0.4933, 0.8909], ["Si", 0.8894, 0.9771, 0.1091], ["O", 0.923, 0.9891, 0.4586], ["Si", 0.7299, 0.4173, 0.8692], ["O", 0.7811, 0.0842, 0.6132], ["O", 0.756, 0.9799, 0.0903], ["Ca", 0.6694, 0.2935, 0.2708], ["O", 0.6039, 0.4058, 0.9157], ["Si", 0.7399, 0.591, 0.2045], ["O", 0.6322, 0.1882, 0.8968], ["O", 0.7541, 0.3465, 0.7572], ["O", 0.1402, 0.0023, 0.4883], ["O", 0.3333, 0.9697, 0.3815], ["O", 0.9481, 0.8659, 0.0675], ["O", 0.1798, 0.2684, 0.2285], ["Si", 0.4917, 0.2483, 0.6619], ["Ca", 0.1042, 0.8159, 0.1726], ["Si", 0.2518, 0.0184, 0.1223], ["Ca", 0.2869, 0.6634, 0.466], ["O", 0.6395, 0.6681, 0.2426], ["Ca", 0.3103, 0.3104, 0.831], ["O", 0.8094, 0.3655, 0.9663], ["O", 0.2406, 0.3526, 0.6434], ["Si", 0.8501, 0.3349, 0.6652], ["O", 0.2027, 0.4776, 0.3014], ["O", 0.1016, 0.6507, 0.4564], ["O", 0.3151, 0.9, 0.1662], ["Si", 0.0009, 0.7349, 0.4795], ["Ca", 0.7279, 0.6859, 0.4242], ["O", 0.4194, 0.2525, 0.5478], ["O", 0.4125, 0.7252, 0.8704], ["Si", 0.4812, 0.493, 0.4114], ["O", 0.9156, 0.9902, 0.2468], ["O", 0.8383, 0.0422, 0.8154]]}, "structure_after_r2scan": {"lattice_angstrom": [[12.172, -0.122, -0.018], [-0.122, 12.011, 0.446], [-0.018, 0.446, 11.721]], "sites_fractional": [["O", 0.6089, 0.2625, 0.1135], ["O", 0.5206, 0.9492, 0.2642], ["O", 0.9357, 0.106, 0.0349], ["O", 0.8152, 0.6632, 0.103], ["O", 0.5348, 0.3937, 0.3626], ["O", 0.6114, 0.1967, 0.6395], ["O", 0.9377, 0.4305, 0.644], ["Si", 0.3182, 0.3442, 0.5531], ["O", 0.2688, 0.8238, 0.5495], ["O", 0.9946, 0.0455, 0.6417], ["O", 0.7672, 0.5442, 0.8317], ["O", 0.7674, 0.8785, 0.3559], ["O", 0.0876, 0.9506, 0.8475], ["O", 0.1165, 0.6724, 0.7873], ["Si", 0.5407, 0.6751, 0.5787], ["O", 0.3751, 0.463, 0.5067], ["Si", 0.7164, 0.6671, 0.7858], ["Si", 0.3421, 0.0519, 0.7166], ["O", 0.9126, 0.2222, 0.7014], ["Si", 0.8296, 0.4004, 0.1014], ["O", 0.8464, 0.2874, 0.1797], ["Si", 0.159, 0.3479, 0.349], ["Si", 0.3942, 0.9747, 0.2537], ["Ca", 0.647, 0.8478, 0.1528], ["Si", 0.8917, 0.9253, 0.3429], ["O", 0.4308, 0.2743, 0.9854], ["Ca", 0.343, 0.2859, 0.1505], ["O", 0.7222, 0.4681, 0.1461], ["O", 0.6379, 0.701, 0.8872], ["Ca", 0.9278, 0.8612, 0.8705], ["Ca", 0.0743, 0.3005, 0.5959], ["Ca", 0.3585, 0.7453, 0.0555], ["O", 0.3509, 0.0938, 0.183], ["O", 0.6629, 0.1553, 0.4213], ["Si", 0.0289, 0.9729, 0.5377], ["Si", 0.2884, 0.5579, 0.2379], ["Ca", 0.0239, 0.176, 0.1804], ["O", 0.238, 0.2992, 0.4539], ["O", 0.3146, 0.499, 0.1185], ["O", 0.9818, 0.6744, 0.96], ["Si", 0.5342, 0.7909, 0.8876], ["O", 0.0238, 0.8391, 0.5706], ["Ca", 0.9899, 0.5394, 0.357], ["O", 0.3483, 0.0243, 0.5856], ["O", 0.2329, 0.1177, 0.7632], ["Ca", 0.2923, 0.7544, 0.7415], ["O", 0.7799, 0.3044, 0.543], ["O", 0.0196, 0.6495, 0.1904], ["O", 0.9013, 0.6688, 0.5136], ["Si", 0.1147, 0.6667, 0.9251], ["Si", 0.2449, 0.4649, 0.9969], ["Ca", 0.6413, 0.0439, 0.8073], ["Ca", 0.951, 0.6119, 0.7044], ["O", 0.9801, 0.8216, 0.3519], ["O", 0.2157, 0.3345, 0.0131], ["O", 0.823, 0.7407, 0.7539], ["O", 0.419, 0.6584, 0.6298], ["Si", 0.7063, 0.1886, 0.5417], ["O", 0.2563, 0.6851, 0.2227], ["O", 0.5851, 0.7876, 0.5117], ["Ca", 0.7622, 0.1685, 0.0428], ["Si", 0.2737, 0.9502, 0.501], ["O", 0.2529, 0.047, 0.9781], ["O", 0.4753, 0.3492, 0.7414], ["O", 0.6314, 0.6346, 0.6806], ["O", 0.1358, 0.0197, 0.171], ["Si", 0.9412, 0.6225, 0.0879], ["Ca", 0.4763, 0.5316, 0.8059], ["O", 0.8118, 0.5577, 0.3174], ["O", 0.14, 0.544, 0.9874], ["O", 0.1893, 0.7597, 0.9814], ["O", 0.5247, 0.83, 0.0165], ["O", 0.0409, 0.358, 0.4079], ["Si", 0.2015, 0.0063, 0.858], ["O", 0.4015, 0.5654, 0.3162], ["Ca", 0.6192, 0.9597, 0.4304], ["O", 0.9336, 0.4851, 0.0925], ["Si", 0.5611, 0.2775, 0.984], ["O", 0.555, 0.8877, 0.7893], ["O", 0.5559, 0.5802, 0.4806], ["Si", 0.8802, 0.0884, 0.6949], ["O", 0.3083, 0.9393, 0.7999], ["O", 0.4482, 0.1248, 0.7519], ["O", 0.3212, 0.4874, 0.8868], ["Si", 0.8942, 0.985, 0.088], ["O", 0.9363, 0.0043, 0.4414], ["Si", 0.7291, 0.4165, 0.8687], ["O", 0.7791, 0.086, 0.6007], ["O", 0.7617, 0.9763, 0.0681], ["Ca", 0.6684, 0.3084, 0.2829], ["O", 0.6048, 0.4061, 0.9183], ["Si", 0.7421, 0.5907, 0.203], ["O", 0.625, 0.1881, 0.9128], ["O", 0.75, 0.3523, 0.7549], ["O", 0.1522, 0.0082, 0.4945], ["O", 0.3346, 0.9642, 0.3774], ["O", 0.9569, 0.8756, 0.06], ["O", 0.1722, 0.2728, 0.2453], ["Si", 0.4926, 0.2416, 0.6759], ["Ca", 0.1059, 0.8123, 0.1672], ["Si", 0.2522, 0.0228, 0.1152], ["Ca", 0.2874, 0.6644, 0.4654], ["O", 0.6451, 0.6691, 0.2364], ["Ca", 0.3063, 0.2976, 0.8457], ["O", 0.8079, 0.363, 0.9701], ["O", 0.2392, 0.3534, 0.6604], ["Si", 0.8437, 0.3371, 0.6608], ["O", 0.1996, 0.4798, 0.3139], ["O", 0.1057, 0.6657, 0.4567], ["O", 0.3188, 0.9045, 0.1598], ["Si", 0.0054, 0.7462, 0.4746], ["Ca", 0.7303, 0.6866, 0.4218], ["O", 0.4123, 0.2496, 0.5647], ["O", 0.4251, 0.7108, 0.8727], ["Si", 0.4763, 0.4935, 0.413], ["O", 0.911, 0.0045, 0.2284], ["O", 0.8343, 0.0215, 0.806]]}, "run_times": ["r²SCAN and HSE06 on the channel's crystal in our DFT code (8 atoms): 120 s on 16 vCPUs (Intel Xeon).", "melt, quench and vibrations of the glass with PET-MAD, 6 runs (117 atoms): 1,856 to 2,880 s each on 4 vCPUs (AMD EPYC).", "r²SCAN relaxation of the glass in our DFT code, 6 runs (117 atoms): 149 to 402 s each on 16 vCPUs (AMD EPYC).", "levels of the glass in our DFT code, once with HSE06 and twice with dielectric-dependent PBE0, 6 runs (117 atoms): 276 to 575 s each on 16 vCPUs (AMD EPYC).", "melt and quench of the insulator on the channel with PET-MAD, 10 runs (234 atoms): 1,043 to 1,129 s each on 16 vCPUs (AMD EPYC).", "r²SCAN relaxation of the stack in our DFT code, 10 runs (234 atoms): 159 to 394 s each on 16 vCPUs (AMD EPYC, Intel Xeon)."]}